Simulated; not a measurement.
{"formula": "KHg2AlBr4", "space_group": "P1", "property": "relaxed structure and formation energy", "method": {"name": "r²SCAN+rVV10", "program": "our DFT code"}, "notes": ["DFT took every step of the relaxation. No distortion of lower symmetry was looked for, except any that an order of spins or orbitals brings, so the crystal may be unstable against one.", "The values with spin–orbit coupling rest on a further run, with no atom moved. All the others leave it out. In our tests on six compounds, our DFT code and VASP differed by 0.01 eV per atom on average in the coupling's effect on the formation energy.", "The hull is built from a list of measured and predicted phases of these elements, in the same method. Most of those were relaxed by a learned potential and then loosely by DFT, which in a few left the potential's cell as it was.", "A label such as Hg1 counts that element's sites, in the structure's order.", "The formation energy is relative to bcc K, solid Hg, fcc Al and solid Br₂.", "Our list of phases has no other structure of this formula, so none was compared.", "The gap of a halide in r²SCAN+rVV10 is typically 25 to 35% too narrow, by our tests.", "With spin–orbit coupling a gap in r²SCAN+rVV10 is usually too narrow, so it needn't be nearer the real one than the gap without."], "caution": "Some of these results are doubtful; see the notes after them.", "structure": {"cell": {"a": 6.401, "b": 6.896, "c": 7.123, "alpha": 72.3, "beta": 64.04, "gamma": 84.83}, "sites": [["K", "1a", 0, 0, 0], ["Hg", "1a", 0.4173, 0.2178, 0.4839], ["Hg", "1a", 0.9559, 0.216, 0.4036], ["Al", "1a", 0.6429, 0.5521, 0.8387], ["Br", "1a", 0.0053, 0.5774, 0.8279], ["Br", "1a", 0.3743, 0.6834, 0.1072], ["Br", "1a", 0.5393, 0.2076, 0.9454], ["Br", "1a", 0.6512, 0.7003, 0.499]], "relaxed_in": "r²SCAN+rVV10", "before_relaxation": {"source": "a calculated one from the Alexandria database", "space_group": "P1", "cell": {"a": 6.732, "b": 7.536, "c": 7.545, "alpha": 67.67, "beta": 66.87, "gamma": 80.74}, "sites": [["K", "1a", 0, 0, 0], ["Hg", "1a", 0.3871, 0.3019, 0.5109], ["Hg", "1a", 0.9472, 0.2975, 0.3636], ["Al", "1a", 0.7105, 0.6589, 0.8014], ["Br", "1a", 0.0645, 0.6883, 0.7626], ["Br", "1a", 0.488, 0.814, 0.0284], ["Br", "1a", 0.6158, 0.3371, 0.9394], ["Br", "1a", 0.6676, 0.7957, 0.4855]]}}, "values": {"formation_energy_eV_per_atom": -1.068, "energy_above_hull_meV_per_atom": 111, "cohesive_energy_eV_per_atom": 2.58, "band_gap_eV": 2.25, "gap_is_direct": true, "least_direct_gap_eV": 2.25, "density_g_per_cm3": 4.86, "volume_Å3_per_atom": 33.62, "magnetic_order": "none", "formation_energy_with_spin_orbit_eV_per_atom": -1.047, "band_gap_with_spin_orbit_eV": 2.08, "least_direct_gap_with_spin_orbit_eV": 2.1, "dimensions_of_bonding": 3, "is_polar": true, "nearest_neighbours_Å": {"Al–Br": 2.3, "Hg–Hg": 3.24, "K–Br": 3.28}, "neighbours": {"K": "6 Br at 3.28 to 3.79 Å and 2 Hg at 3.42 and 3.52 Å [1 more Br at 4.39 Å]", "Hg1 and Hg2": "2 Hg at 3.24 to 3.25 Å and 1 K at 3.42 to 3.52 Å", "Al": "4 Br (1 at 2.30, 2 at 2.31 and 1 at 2.33 Å) [AlBr₄ tetrahedron, angles 107 to 114°]", "Br1 and Br3": "1 Al at 2.31 to 2.33 Å and 2 K at 3.29 to 3.79 Å", "Br2 and Br4": "1 Al at 2.30 to 2.31 Å and 1 K at 3.28 to 3.36 Å"}, "lowest_mixture_of_other_formulas": [{"formula": "KAlBr4", "space_group": "Pnna", "share_of_atoms": 0.75, "formation_energy_eV_per_atom": -1.573, "structure_is_by_analogy": true}, {"formula": "Hg", "share_of_atoms": 0.25}], "energy_above_that_mixture_meV_per_atom": 111}, "notes_on_the_results": {"notes": ["The crystal's relaxation moved far from the starting structure.", "No moments survive from a start with parallel spins.", "The band gap is direct, at the zone-boundary point k = (0, 0, 0.5). Here k is in the reciprocal axes of the conventional cell."], "on_the_method": {"known_error": "On compounds with a large volume per atom in our tests, it missed measured formation enthalpies by 0.06 eV per atom and volumes by 1.7% on average. Its competing phases and elements may have used any of our builds. Put on one zero, their energies agreed within 0.13 meV per atom in nine of ten, but about one magnetic run in fifty ended in another state."}}, "run_times": {"relaxation_and_ground_state": ["The learned potential PET-MAD, first guess at the structure, which DFT may not use (8 atoms): 11 s on 4 vCPUs (Intel Xeon).", "Our DFT code, r²SCAN+rVV10 single point, 3 runs (8 atoms): from 13 s (3×3×3 k-mesh) to 33 s (36 k-points, spin-polarised) on 4 vCPUs (Intel Xeon), summing to 76 s.", "Our DFT code, r²SCAN+rVV10 single point, 2 runs (8 atoms): 11 s (150 k-points) and 15 s (180 k-points) on 16 vCPUs (Intel Xeon).", "Our DFT code, r²SCAN+rVV10 relaxation, 5 runs (8 atoms): from 10 s (3×3×3 k-mesh, 2 steps) to 38 s (36 k-points, 15 steps) on 16 vCPUs (Intel Xeon), summing to 94 s.", "Our DFT code, r²SCAN+rVV10 single point with band energies (8 atoms, 48 k-points, bands at 143 k-points): 5 s on 16 vCPUs (AMD EPYC).", "Our DFT code, r²SCAN+rVV10 single point with band energies (8 atoms, 48 k-points, bands at 30 k-points): 26 s on 4 vCPUs (Intel Xeon).", "Our DFT code, r²SCAN+rVV10+SOC single point with band energies, 2 runs (8 atoms, 3×3×3 k-mesh): 9 s (with a search for the band edges over many further k-points) and 11 s (bands at 11 k-points) on 16 vCPUs (Intel Xeon).", "Together these used 46 vCPU-minutes."]}}